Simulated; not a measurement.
{"formula": "GdFeO3", "space_group": "Pnma", "property": "how the gap and the moments change with volume and pressure", "method": {"name": "a calculation under pressure, starting from the crystal as relaxed in LDA", "program": "our DFT code", "run_in": "LDA", "as_run": ["Our DFT code calculated the response to pressure, in LDA."], "in_general": "The crystal is held at 2% less and more volume, or 1% if its gap is narrow, with its shape and atoms relaxed, in the ground state's own method and magnetic order. The gap is that method's own, and not a hybrid's. No slope counts where the two sides differ widely, as when another band edge or spin state takes over. Our DFT code or VASP gives each cell's forces, stress, moments and levels. Our DFT code relaxes the atoms, and our own scripts do so for VASP, whose stress they correct for its cutoff. They also choose the cells and take differences.", "caveats": ["The ground state's runs didn't search the filling of the open d or f shell, so a state of lower energy, perhaps with a gap, may have been missed."]}, "notes": ["Our DFT code calculated the response to pressure, in LDA."], "values": {"gap's_slope_with_the_logarithm_of_the_volume_in_eV": null, "gap's_slope_with_pressure_in_meV_per_GPa": null, "least_direct_gap's_slope_with_the_logarithm_of_the_volume_in_eV": null, "growth_of_the_moments_for_1%_more_volume_in_%": 0.05, "bulk_modulus_under_hydrostatic_pressure_in_GPa": 236}, "structure": {"cell": {"a": 5.382, "b": 7.308, "c": 5.09}, "sites": [["Gd", "4c", 0.0649, 0.25, 0.4823], ["Fe", "4a", 0, 0, 0], ["O", "4c", 0.48, 0.25, 0.5865], ["O", "8d", 0.2033, 0.5444, 0.6975]], "relaxed_in": "LDA", "starting_structure": "a measured one from the Crystallography Open Database"}, "notes_on_the_results": {"notes": ["Under pressure: with 2% less and more volume (steps of 0.02 in ln V), and the shape and atoms relaxed, in the same magnetic order, the pressure changes by +4.93 and −4.53 GPa, which is a bulk modulus of 236 GPa. Each 1% of volume changes a by 0.41%, b by 0.27% and c by 0.32%.", "The integral of the spin density's size, which is 1.59 μB per atom, changes by −0.10% when squeezed and by +0.10% when stretched, so d ln m/d ln V is 0.05. The net moment doesn't change."]}, "run_times": {"this_calculation": ["Our DFT code, LDA relaxation in a fixed cell, 8 runs (20 atoms, 420 k-points, spin-polarised): from 71 s (2 steps) to 6.8 min (6 steps) on 16 vCPUs, summing to 21 min."]}}